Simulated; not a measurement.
{"formula": "Ba2BiCu3O6", "space_group": "P4/mmm", "property": "relaxed structure and formation energy", "method": {"name": "r²SCAN", "program": "dft", "known_error": "On oxides and halides in our tests, it missed measured formation enthalpies by 0.07 eV per atom and volumes by 1% on average. Its competing phases and elements may have used any of our builds. Put on one zero, their energies agreed within 0.13 meV per atom in nine of ten, but about one magnetic run in fifty ended in another state."}, "notes": ["A learned potential took the relaxation's first steps, and DFT finished it. No distortion of lower symmetry was looked for, except any that an order of spins or orbitals brings, so the crystal may be unstable against one.", "The values with spin–orbit coupling rest on a further run, with no atom moved and the spins started along c. All the others leave it out. In our tests on four compounds of Pb, formation energies lay 0.12 eV per atom below measured enthalpies on average without the coupling, and 0.03 below with it.", "The hull is built from a list of measured and predicted phases of these elements, in the same method. Most of those were relaxed by a learned potential and then loosely by DFT, which in a few left the potential's cell as it was.", "In our tests the cohesive energies of 22 transition metals missed by 0.4 eV per atom on average, and a compound carries its elements' errors in proportion.", "Without spin–orbit coupling, which lowers free atoms of Tl, Pb, Bi and Po, the cohesive energy is too high.", "A label such as Cu1 counts that element's sites, in the structure's order.", "The formation energy is relative to bcc Ba, rhombohedral Bi, fcc Cu and O₂ molecules.", "Our list of phases has no other structure of this formula, so none was compared.", "r²SCAN binds monovalent Cu in oxides too weakly against divalent Cu and the metal, by about 0.1 eV for each Cu atom in our test against measurement. So it makes Cu₂O unstable against CuO and Cu, though the real one is stable.", "Without a U, r²SCAN can turn an insulating oxide or halide with moments into a metal.", "r²SCAN can give a metal moments that are too large, or that the real one lacks, and can choose the wrong order."], "caution": "Some of these results are doubtful; see the notes after them.", "values": {"formation_energy_eV_per_atom": -1.563, "energy_above_hull_meV_per_atom": 36, "cohesive_energy_eV_per_atom": 4.49, "band_gap_eV": 0.0, "states_at_fermi_level_per_eV_per_atom": 0.17, "unenhanced_sommerfeld_coefficient_mJ_per_K2_per_mol_of_atoms": 0.39, "density_g_per_cm3": 7.06, "volume_Å3_per_atom": 15.09, "magnetic_order": "antiferromagnetic", "kind_of_order_is_decided_in_this_method": true, "net_moment_μB_per_formula_unit": 0.0, "formation_energy_with_spin_orbit_eV_per_atom": -1.521, "band_gap_with_spin_orbit_eV": 0.0, "states_at_fermi_level_with_spin_orbit_per_eV_per_atom": 0.17, "dimensions_of_bonding": 3, "is_polar": false, "nearest_neighbours_Å": {"Cu–O": 1.79, "Bi–O": 2.49, "Ba–O": 2.79}, "neighbours": {"Ba": "8 O (4 at 2.79 and 4 at 2.89 Å)", "Bi": "8 O at 2.49 Å [BiO₈ cube]", "Cu1": "2 O at 1.79 Å (180° apart)", "Cu2": "5 O (4 at 1.95 and 1 at 2.47 Å) [CuO₅ square pyramid]", "O1": "2 Cu at 1.79 and 2.47 Å (180° apart) and 4 Ba at 2.79 Å", "O2": "2 Cu at 1.95 Å (170° apart), 2 Bi at 2.49 Å and 2 Ba at 2.89 Å"}, "shortest_distances_of_other_pairs_Å": {"Bi–Cu": 3.25, "Ba–Cu": 3.38, "Cu–Cu": 3.47, "Ba–Bi": 3.71, "Ba–Ba": 3.88, "Bi–Bi": 3.88}, "lowest_mixture_of_other_formulas": [{"formula": "Ba2Bi2O5", "space_group": "P2_1/c", "share_of_atoms": 0.375, "formation_energy_eV_per_atom": -2.091, "structure_is_from": "the Materials Project"}, {"formula": "CuO", "space_group": "C2/c", "share_of_atoms": 0.25, "formation_energy_eV_per_atom": -0.771, "structure_is_from": "the Materials Project"}, {"formula": "BaCu2O2", "space_group": "I4_1/amd", "share_of_atoms": 0.208, "formation_energy_eV_per_atom": -1.495, "structure_is_from": "the Materials Project"}, {"formula": "BaCuO2", "space_group": "Cmcm", "share_of_atoms": 0.167, "formation_energy_eV_per_atom": -1.864, "structure_is_from": "the Materials Project"}], "energy_above_that_mixture_meV_per_atom": 36}, "structure": {"cell": {"a": 3.885, "c": 12.002}, "sites": [["Ba", "2g", 0, 0, 0.3089], ["Bi", "1a", 0, 0, 0], ["Cu", "1d", 0.5, 0.5, 0.5], ["Cu", "2h", 0.5, 0.5, 0.1445], ["O", "2h", 0.5, 0.5, 0.3505], ["O", "4i", 0, 0.5, 0.1301]], "relaxed_in": "r²SCAN", "before_relaxation": {"source": "a calculated one from the Alexandria database", "space_group": "P4/mmm", "cell": {"a": 3.922, "c": 12.265}, "sites": [["Ba", "2g", 0, 0, 0.3056], ["Bi", "1a", 0, 0, 0], ["Cu", "1d", 0.5, 0.5, 0.5], ["Cu", "2h", 0.5, 0.5, 0.1408], ["O", "2h", 0.5, 0.5, 0.3528], ["O", "4i", 0, 0.5, 0.1283]]}}, "notes_on_the_results": {"notes": ["The states at the Fermi level are averaged over about 0.1 eV. Its bands overlap so little that this average may be what gives it most of them, so they and the Sommerfeld coefficient are only rough.", "Through its 8 O, Ba shares faces with 4 Ba, 1 Bi and 4 Cu, and corners with 4 Ba, 4 Bi and 4 Cu. Through its 8 O, Bi shares faces with 2 Ba, edges with 4 Bi and 8 Cu, and corners with 8 Ba. Through its 2 O, Cu1 shares corners with 8 Ba and 2 Cu (Cu–O–Cu 180°). Through its 5 O, Cu2 shares faces with 4 Ba, edges with 4 Bi, and corners with 5 Cu (Cu–O–Cu 170 to 180°).", "Any gap is under 0.05 eV, as the valence and conduction bands touch or nearly do. They are at most 0.01 eV apart.", "With spin–orbit coupling any gap is at most 0.03 eV."]}, "run_times": {"relaxation_and_ground_state": ["The learned potential PET-MAD, first guess at the structure, which DFT may not use (12 atoms): 14 s on 4 vCPUs (AMD EPYC).", "r²SCAN single point, 14 runs: from 10 s (12 atoms, 50 k-points, spin-polarised) to 51 s (24 atoms, 72 k-points, spin-polarised, light settings) on 4 vCPUs (AMD EPYC), summing to 6.0 min.", "r²SCAN single point, 2 runs (24 atoms, 256 k-points, spin-polarised): 41 to 51 s each on 16 vCPUs (AMD EPYC).", "r²SCAN relaxation, 6 runs (spin-polarised): from 19 s (12 atoms, 196 k-points, 6 steps) to 53 s (24 atoms, 256 k-points, 5 steps) on 16 vCPUs (AMD EPYC), summing to 3.0 min.", "r²SCAN single point with band energies, 3 runs (24 atoms, 256 k-points, spin-polarised): from 40 s (bands at 12 k-points) to 1.7 min (bands at 214 k-points) on 16 vCPUs (AMD EPYC), summing to 3.4 min.", "r²SCAN single point with density of states (24 atoms, 64 k-points, 512-point k-mesh for the density of states, spin-polarised): 50 s on 16 vCPUs (AMD EPYC).", "r²SCAN+SOC single point with density of states (24 atoms, 64 k-points, 512-point k-mesh for the density of states): 8.9 min on 16 vCPUs (AMD EPYC).", "r²SCAN+SOC single point with band energies (24 atoms, 64 k-points, bands at 11 k-points): 5.7 min on 16 vCPUs (AMD EPYC).", "Together these used 6.6 vCPU-hours."]}}